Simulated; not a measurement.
{"formula": "MnSiO3", "space_group": "P-1", "property": "phonon spectrum", "method": {"name": "harmonic phonons by finite displacements in r²SCAN+U", "program": "The DFT code for the forces and phonopy 4.13 for the interpolation, with our own scripts for the force constants and sums", "known_error": "In our tests of r²SCAN on magnetic insulators, mostly with a U, the highest optical frequency at Γ, without any longitudinal shift, was typically 1% from the measured one and at worst 35% (17 crystals), and the entropy, which lacks the spins' part, up to 22% too low (4)."}, "notes": ["The force constants are from frozen waves at 8 distinct wavevectors, on a superlattice that is at least 13 Å across.", "Its magnetic state has less symmetry than its space group, as has any distortion that comes with it, which can split modes, and where it makes two kinds of one named point, the softer is listed.", "The LO–TO splitting is from Born charges and ε∞ found by perturbation theory with PBEsol+U, on the crystal as relaxed in PBEsol+U, with a U of 3.9 eV on Mn, so the longitudinal modes and the highest frequency are less sure than the rest.", "The optical frequencies at Γ are without the shift of the longitudinal modes.", "The sums over the modes are given whether or not the crystal survives to each temperature, and leave out anharmonicity, thermal expansion and the spins' part.", "The forces are those of its calculated ferrimagnetic order at 0 K.", "An instability between the calculated wavevectors could be missed, as could a weak one to a uniform strain.", "The Debye temperature is that of a Debye spectrum with the same mean frequency, and can lie far from the usual one, which rests on the sound waves.", "The dispersion's lines are in the reciprocal axes of the conventional cell, and run from Γ up to the wave that doubles the primitive cell. A point with * is interpolated, which is least sure for the lowest branches, and can make a real mode imaginary. At ζ = 0 the longitudinal modes have their shift for that direction. Only the lowest and the highest modes are listed, and … stands for the rest.", "Wavevectors q are in the reciprocal axes of the conventional cell.", "The remaining notes are on the crystal's structure and ground state.", "In our tests on oxides of divalent Mn or Ni, the gap in r²SCAN with a U was mostly too narrow, by up to 1.8 eV.", "r²SCAN+U can choose the wrong magnetic order, or give one to a crystal that really has none."], "caution": "The crystal's structure or ground state is in some doubt; see the notes after the results.", "values": {"has_imaginary_modes": false, "highest_frequency_cm-1": 1149, "optical_frequencies_at_gamma_cm-1": [62, 64, 77, 85, 92, 98, 104, 107, 113, 116, 122, 122, 126, 128, 132, 133, 138, 139, 144, 149, 149, 153, 158, 160, 162, 167, 168, 173, 177, 179, 185, 190, 192, 196, 199, 202, 203, 210, 212, 219, 221, 223, 226, 233, 234, 237, 238, 242, 247, 252, 256, 258, 264, 265, 270, 272, 276, 285, 292, 295, 299, 304, 311, 317, 320, 323, 328, 329, 341, 347, 349, 356, 359, 365, 370, 377, 381, 386, 395, 403, 408, 414, 418, 428, 429, 447, 452, 452, 463, 463, 466, 473, 475, 480, 488, 488, 493, 499, 503, 507, 508, 523, 536, 547, 548, 564, 568, 651, 657, 657, 665, 680, 689, 718, 727, 729, 743, 865, 869, 880, 884, 905, 907, 915, 926, 940, 950, 952, 969, 970, 975, 976, 983, 988, 994, 997, 1002, 1009, 1014, 1022, 1034, 1038, 1041, 1050, 1059, 1124, 1131], "highest_longitudinal_frequency_at_gamma_cm-1": 1149, "frequencies_at_zone_boundary_cm-1": {"q = (0, 0, 1/2)": [39, 46, 47, 55, 79, 81, 87, 91, 94, 101, 110, 114, 117, 117, 123, 124, 129, 129, 130, 138, 140, 145, 147, 153, 154, 158, 163, 166, 169, 169, 176, 177, 182, 184, 185, 187, 193, 198, 199, 207, 209, 213, 221, 225, 227, 227, 228, 234, 236, 237, 246, 247, 250, 252, 263, 265, 269, 272, 275, 277, 282, 289, 297, 298, 305, 309, 317, 317, 329, 330, 333, 341, 343, 346, 349, 360, 370, 376, 379, 388, 395, 401, 403, 410, 414, 418, 431, 436, 443, 447, 452, 456, 464, 469, 476, 477, 489, 494, 501, 501, 505, 506, 510, 511, 522, 539, 551, 560, 568, 575, 648, 652, 661, 667, 690, 699, 704, 708, 745, 746, 861, 868, 890, 892, 898, 907, 913, 923, 947, 956, 964, 966, 978, 980, 981, 983, 994, 996, 1003, 1005, 1011, 1024, 1025, 1032, 1039, 1048, 1051, 1061, 1124, 1149], "q = (0, 1/2, 1/2)": [55, 63, 66, 73, 82, 82, 91, 96, 99, 101, 109, 111, 115, 117, 120, 122, 124, 132, 133, 137, 143, 147, 150, 151, 155, 156, 160, 163, 165, 172, 177, 179, 180, 183, 186, 194, 197, 197, 198, 202, 204, 209, 218, 218, 225, 228, 229, 235, 242, 243, 247, 248, 252, 256, 259, 261, 265, 276, 278, 281, 288, 289, 299, 300, 306, 311, 317, 320, 327, 328, 333, 335, 345, 347, 353, 355, 369, 374, 381, 383, 388, 391, 408, 409, 411, 417, 428, 436, 443, 450, 454, 456, 467, 471, 475, 480, 482, 483, 489, 500, 503, 505, 506, 513, 532, 533, 551, 553, 565, 568, 650, 655, 658, 664, 682, 689, 718, 730, 734, 740, 870, 876, 884, 886, 905, 906, 918, 925, 950, 951, 955, 964, 974, 976, 977, 980, 991, 992, 1000, 1003, 1012, 1016, 1016, 1024, 1046, 1063, 1075, 1096, 1125, 1134], "q = (1/2, 1/2, 0)": [58, 66, 85, 85, 90, 93, 106, 107, 111, 113, 116, 116, 118, 119, 129, 129, 132, 132, 135, 141, 143, 145, 152, 153, 154, 160, 165, 167, 172, 173, 176, 178, 178, 181, 185, 191, 195, 197, 203, 205, 208, 209, 216, 218, 223, 223, 229, 230, 239, 241, 244, 246, 252, 255, 260, 262, 267, 268, 274, 278, 282, 286, 292, 298, 304, 304, 311, 317, 324, 328, 339, 344, 348, 350, 356, 361, 367, 378, 385, 386, 393, 397, 407, 407, 422, 425, 428, 435, 438, 441, 454, 455, 460, 464, 472, 476, 482, 484, 496, 497, 506, 506, 510, 515, 516, 518, 542, 544, 561, 567, 642, 654, 666, 670, 693, 700, 703, 708, 742, 750, 880, 887, 888, 894, 906, 910, 917, 918, 933, 938, 966, 967, 973, 975, 975, 981, 985, 987, 994, 1000, 1002, 1013, 1030, 1045, 1060, 1070, 1080, 1084, 1122, 1126], "q = (1/2, 0, 0)": [59, 74, 80, 87, 92, 93, 98, 99, 104, 105, 107, 108, 113, 119, 122, 125, 128, 130, 136, 138, 141, 145, 149, 149, 152, 159, 160, 163, 171, 173, 175, 176, 179, 183, 185, 195, 197, 201, 206, 209, 212, 214, 216, 221, 225, 229, 230, 234, 240, 245, 248, 251, 252, 255, 262, 264, 265, 273, 277, 278, 282, 285, 292, 296, 301, 302, 314, 320, 325, 329, 334, 337, 348, 354, 357, 364, 366, 374, 378, 387, 393, 393, 402, 410, 417, 424, 428, 434, 446, 447, 453, 454, 464, 468, 470, 473, 480, 481, 488, 501, 505, 508, 510, 517, 520, 532, 538, 540, 557, 566, 643, 657, 662, 668, 683, 691, 720, 729, 736, 738, 873, 876, 891, 894, 909, 910, 919, 919, 941, 950, 953, 962, 976, 977, 977, 987, 995, 996, 1003, 1006, 1007, 1019, 1032, 1041, 1042, 1051, 1057, 1092, 1123, 1130], "q = (1/2, 0, 1/2)": [59, 83, 83, 85, 91, 92, 98, 101, 103, 104, 108, 114, 114, 118, 123, 127, 132, 132, 136, 138, 143, 144, 146, 151, 154, 155, 158, 164, 169, 174, 178, 178, 184, 187, 187, 191, 198, 203, 204, 205, 205, 208, 219, 220, 221, 223, 228, 232, 237, 239, 247, 251, 253, 257, 258, 263, 274, 275, 278, 280, 285, 289, 291, 293, 300, 305, 308, 322, 326, 329, 336, 336, 342, 358, 358, 362, 363, 373, 376, 386, 393, 399, 407, 413, 424, 425, 433, 434, 440, 444, 451, 453, 464, 465, 469, 469, 479, 481, 492, 501, 506, 511, 515, 516, 521, 526, 538, 540, 556, 571, 644, 652, 659, 674, 690, 702, 705, 709, 742, 750, 872, 874, 888, 902, 909, 910, 920, 923, 927, 938, 962, 970, 973, 979, 989, 990, 991, 998, 1000, 1003, 1008, 1010, 1034, 1042, 1047, 1050, 1063, 1085, 1124, 1126], "q = (0, 1/2, 0)": [62, 63, 66, 68, 75, 80, 90, 90, 105, 108, 113, 114, 115, 119, 121, 123, 124, 129, 133, 142, 145, 151, 154, 155, 157, 162, 163, 167, 168, 170, 174, 178, 183, 184, 189, 189, 190, 194, 198, 203, 205, 206, 214, 214, 219, 222, 228, 230, 238, 240, 242, 246, 247, 256, 258, 263, 265, 270, 281, 285, 285, 293, 302, 304, 310, 313, 315, 318, 320, 328, 334, 336, 346, 349, 353, 355, 372, 374, 382, 391, 391, 399, 404, 404, 417, 417, 439, 440, 442, 446, 450, 456, 463, 465, 469, 470, 475, 486, 495, 498, 507, 514, 517, 520, 522, 527, 551, 554, 562, 570, 644, 651, 663, 667, 692, 700, 703, 709, 744, 746, 868, 871, 887, 891, 900, 905, 918, 927, 938, 947, 965, 968, 973, 980, 980, 984, 990, 992, 997, 1002, 1008, 1014, 1022, 1029, 1048, 1056, 1082, 1086, 1123, 1135], "q = (1/2, 1/2, 1/2)": [62, 71, 79, 84, 94, 97, 102, 106, 108, 114, 115, 117, 119, 120, 123, 128, 131, 131, 134, 137, 140, 144, 145, 150, 151, 155, 159, 162, 168, 169, 173, 178, 181, 191, 194, 195, 201, 202, 204, 206, 210, 210, 217, 218, 222, 225, 231, 234, 237, 243, 248, 251, 251, 252, 259, 261, 264, 268, 273, 273, 285, 287, 290, 301, 305, 310, 317, 317, 322, 331, 332, 342, 344, 355, 360, 366, 370, 376, 377, 385, 389, 395, 398, 412, 416, 419, 437, 437, 442, 443, 450, 459, 460, 465, 468, 476, 481, 484, 489, 497, 499, 505, 510, 515, 523, 524, 547, 549, 554, 566, 644, 659, 663, 665, 683, 689, 721, 731, 732, 742, 882, 884, 892, 894, 905, 908, 914, 926, 928, 949, 952, 964, 970, 971, 977, 978, 986, 988, 996, 1001, 1006, 1022, 1031, 1044, 1059, 1061, 1067, 1100, 1124, 1126]}, "dispersion_cm-1": {"(ζ, 0, 0)": {"ζ = 0": [0, 0, 0, 62, 64, 77, 87, 92, 98, 104, 107, 113, 116, 122, 124, 126, 128, "…", 1050, 1058, 1092, 1124, 1134], "ζ = 1/4*": [38, 39, 72, 73, 80, 85, 95, 98, 101, 105, 107, 111, 115, 118, 122, "…", 1049, 1058, 1092, 1124, 1132], "ζ = 1/2": [59, 74, 79, 87, 92, 93, 98, 99, 104, 105, 107, 108, 113, 119, 123, "…", 1051, 1057, 1092, 1123, 1130]}, "(0, ζ, 0)": {"ζ = 0": [0, 0, 0, 62, 64, 77, 88, 92, 98, 104, 107, 113, 116, 122, 122, 126, 128, "…", 1050, 1053, 1095, 1124, 1136], "ζ = 1/4*": [37, 40, 61, 70, 73, 82, 88, 91, 94, 103, 105, 112, 114, 119, 123, "…", 1049, 1068, 1093, 1124, 1136], "ζ = 1/2": [62, 63, 66, 68, 75, 80, 90, 90, 105, 108, 113, 114, 115, 119, 121, "…", 1056, 1082, 1086, 1123, 1135]}, "(0, 0, ζ)": {"ζ = 0": [0, 0, 0, 62, 65, 77, 85, 92, 98, 104, 107, 113, 117, 122, 122, 126, 130, "…", 1048, 1050, 1061, 1124, 1147], "ζ = 1/4*": [23, 27, 47, 56, 70, 80, 86, 87, 97, 101, 109, 114, 117, 122, 124, "…", 1048, 1051, 1061, 1124, 1148], "ζ = 1/2": [39, 46, 47, 55, 79, 81, 87, 91, 94, 101, 110, 114, 117, 117, 123, "…", 1048, 1051, 1061, 1124, 1149]}}, "density_of_states": {"bin_width_cm-1": 100, "percent_of_modes": [5, 20, 17, 12, 12, 7, 4, 3, 3, 10, 6, 1]}, "mean_frequency_cm-1": 452, "mean_frequency_by_element_cm-1": {"Mn": 182, "Si": 590, "O": 495}, "debye_temperature_of_the_mean_frequency_K": 866, "widest_gap_cm-1": 111, "branch_groups": [{"branches": 110, "range_cm-1": [0, 584], "kinetic_energy_percent": {"O": 59, "Mn": 27, "Si": 14}}, {"branches": 4, "range_cm-1": [641, 674], "kinetic_energy_percent": {"O": 64, "Si": 35}}, {"branches": 6, "range_cm-1": [680, 750], "kinetic_energy_percent": {"Si": 61, "O": 39}}, {"branches": 28, "range_cm-1": [861, 1111], "kinetic_energy_percent": {"O": 68, "Si": 32}}, {"branches": 2, "range_cm-1": [1122, 1149], "kinetic_energy_percent": {"O": 81, "Si": 19}}], "zero_point_energy_meV_per_atom": 84.0, "vibrational_free_energy_meV_per_atom": {"50 K": 84, "100 K": 83, "200 K": 74, "298 K": 60, "600 K": -17, "1000 K": -173}, "vibrational_entropy_J_per_K_mol_atoms": {"50 K": 1.0, "100 K": 4.2, "200 K": 11.2, "298 K": 17.3, "600 K": 31.1, "1000 K": 42.8}, "isochoric_heat_capacity_J_per_K_mol_atoms": {"50 K": 2.5, "100 K": 7.1, "200 K": 13.4, "298 K": 17.0, "600 K": 22.0, "1000 K": 23.7}, "isochoric_specific_heat_at_298_K_J_per_g_K": 0.65, "mean_on_site_force_constant_N_per_m": {"Mn": 137, "Si": 742, "O": 318}, "rms_displacement_along_one_axis_at_298_K_Å": {"Mn": 0.091, "Si": 0.071, "O": 0.093}, "rms_displacement_along_one_axis_at_0_K_Å": {"Mn": 0.046, "Si": 0.042, "O": 0.058}, "rms_displacement_by_axis_at_298_K_Å": {"Mn": {"a": 0.092, "b": 0.09, "c": 0.09}, "Si": {"a": 0.071, "b": 0.073, "c": 0.07}, "O": {"a": 0.093, "b": 0.094, "c": 0.094}}}, "measured": ["Measured: heat capacity 86.4 J/(mol K) (rhodonite, 298.15 K).", "Measured: heat capacity 85.9 J/(mol K) (294.8 K).", "Measured: heat capacity 86.4 J/(mol K), or 17.3 J/(K·mol of atoms) (rhodonite, 298.15 K).", "Measured: standard entropy 100 J/(mol K) (rhodonite (triclinic pyroxenoid), 298 K, adiabatic calorimetry).", "Measured: standard entropy 102.5 J/(mol K) (298 K).", "Measured: standard entropy 99.4 J/(mol K), or 19.9 J/(K·mol of atoms) (pyroxmangite, 298.15 K)."], "structure": {"cell": {"a": 6.706, "b": 7.642, "c": 11.86, "alpha": 105.6, "beta": 92.3, "gamma": 94.4}, "sites": [["Mn", "2i", 0.0285, 0.1229, 0.1467], ["Mn", "2i", 0.1296, 0.316, 0.4455], ["Mn", "2i", 0.1851, 0.5089, 0.7292], ["Mn", "2i", 0.2004, 0.6986, 0.0278], ["Mn", "2i", 0.3464, 0.9657, 0.2925], ["Si", "2i", 0.1507, 0.076, 0.6538], ["Si", "2i", 0.2456, 0.2545, 0.9091], ["Si", "2i", 0.2989, 0.5486, 0.2662], ["Si", "2i", 0.3628, 0.7404, 0.5335], ["Si", "2i", 0.4967, 0.2237, 0.1226], ["O", "2i", 0.0426, 0.0441, 0.3187], ["O", "2i", 0.0587, 0.1544, 0.9587], ["O", "2i", 0.1063, 0.2515, 0.6107], ["O", "2i", 0.11, 0.4053, 0.2689], ["O", "2i", 0.1858, 0.4511, 0.9032], ["O", "2i", 0.1954, 0.5995, 0.5658], ["O", "2i", 0.2603, 0.6961, 0.1951], ["O", "2i", 0.2664, 0.7982, 0.8704], ["O", "2i", 0.2824, 0.9449, 0.5589], ["O", "2i", 0.2984, 0.1398, 0.7765], ["O", "2i", 0.339, 0.0696, 0.1435], ["O", "2i", 0.3897, 0.6762, 0.3932], ["O", "2i", 0.4196, 0.23, 0.3997], ["O", "2i", 0.4481, 0.2587, 0.9927], ["O", "2i", 0.484, 0.4265, 0.2161]], "relaxed_in": "r²SCAN+U (U = 1.7 eV on Mn)", "starting_structure": "a measured one from the Crystallography Open Database"}, "ground_state": {"method": "r²SCAN+U", "program": "dft", "energy_above_hull_meV_per_atom": 0, "magnetic_order": "ferrimagnetic", "kind_of_order_is_decided_in_this_method": false}, "notes_on_the_results": {"notes": ["The zone's boundary is listed only where a wave doubles the cell. The softest mode there has 53% of its kinetic energy on Mn, 33% on O and 15% on Si. O moves furthest.", "The remaining notes are on the crystal's structure and ground state.", "The magnetic order is undecided, since the lowest states are too close to rank with confidence.", "The gap depends on the order: in r²SCAN+U and on the same k-points, another state, with opposed spins and no net moment, has a gap that is 0.08 eV wider."]}, "run_times": {"this_property": ["r²SCAN+U single point, 1351 runs (spin-polarised): from 36 s (50 atoms, 32 k-points) to 6.2 min (100 atoms, 16 k-points) on 16 vCPUs, summing to 39 h.", "PBEsol+U single point (50 atoms, 18 k-points, spin-polarised): 1.9 min on 4 vCPUs (Intel Xeon Platinum 8488C).", "PBEsol+U single point (50 atoms, 84 k-points, spin-polarised): 5 s on one H100 GPU.", "PBEsol+U relaxation (50 atoms, 18 k-points, spin-polarised, 6 steps): 5 s on one H100 GPU.", "PBEsol+U single point with band energies, 3 runs (50 atoms, 84 k-points, spin-polarised): from 89 s (bands at 15 k-points) to 2.7 min (bands at 96 k-points) on 16 vCPUs, summing to 6.4 min.", "PBEsol+U DFPT permittivity and Born charges with their ground state (50 atoms, 32 k-points, spin-polarised): 17 min on 16 vCPUs (AMD EPYC).", "phonopy, phonon spectrum and thermal properties from given force constants (50 atoms): 32 s on 4 vCPUs (AMD EPYC).", "phonopy, phonon density of states from given force constants (50 atoms): 10 s on 4 vCPUs (AMD EPYC).", "phonopy, phonon dispersion from given force constants (50 atoms): 2 s on 4 vCPUs (AMD EPYC).", "Together these used 624 vCPU-hours and 11 s of an H100."]}}